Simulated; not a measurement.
{"material": "amorphous SiO₂/largely crystalline HfO₂ with an oxide layer of 75% P and 25% Nb", "family": "dipole layers between amorphous silica and largely crystalline hafnia", "design": {"dopant": "Nb", "codopant": "P", "share": 75}, "added_cations_1e14_per_cm2": {"Nb": 1.81, "P": 5.44}, "method": "Learned potentials made this structure. NEP89 quenched the two films, and PET-MAD relaxed them, and then, with every mass set to 25 u, melted the middle of the stack at 5000 K, held it at 3200 K for 4.5 ps, cooled it to 1400 K in 9 ps and then to 100 K, and relaxed it. r²SCAN at 500 eV (PAW, Γ point, dipole correction) then relaxed it for up to 12 steps, towards 0.12 eV/Å. Atoms tagged 0 stayed where the potentials put them, and those tagged 2 moved as one body. The undoped stacks' and crystalline oxides' values were calculated beforehand in the DFT code, with the same PAW files. A threshold shift is the vacuum step of a blank, which is the same stack with a layer of HfO₂, less this stack's. Each film's order is measured by the strongest Bragg peak of its outermost 12 cations, which is 1 in a perfect crystal. With only that many atoms, even a glass has a sizeable peak by chance. They are mostly atoms that are held during the melt, so either film can be less ordered nearer the layer. A cell counts only if a chain of bonds to oxygen joins the silica to the hafnia. By our own rule, a bond is within 1.25 times the sum of two covalent radii, or 3.1 Å for Ag, Cd, Hg, Tl, Pb, Bi and Po. This test wasn't applied to the blank's cells, or to those of the check against measurements. In trials with P alone, no chain of bonds joined the silica to the hafnia in 3 of 16 cells. The shift of such a cell is that of two separate faces with the oxide between them, and not of a bonded gate stack.", "check_against_measurements": "This method missed its check: for six elements, differences between mean shifts were 0.32 V off, where 0.25 was allowed and predicting no change gives 0.44. That supports a large change's direction, and not its size. The other quantities are unchecked. No measured shift was compared for Nb. No measured shift was compared for P.", "limits": "There is no silicon channel, gate metal or fixed charge, and the layer was put at the interface by hand. The potentials have no explicit long-range electrostatics. PET-MAD's energies favour large dipoles more than r²SCAN's do, so it probably exaggerates differences between layers. The slab's free faces can set its gap. The melt's height is fixed by an assumed volume for each oxide, which the added thickness mostly repeats.", "zero_of_the_shifts": "The blank only adds HfO₂ to HfO₂, which should shift nothing, yet its vacuum step lies 0.26 ± 0.05 V from that of the stack with no layer, for an unknown cause. So the zero of these shifts is unsure by about that much, and those from the blank were mostly more negative than the measured ones.", "threshold_shift_of_all_cells_V": {"mean": -0.595, "standard_error": 0.086, "cells": 114, "mean_from_the_stack_with_no_layer": -0.318}, "r2SCAN": {"vacuum_step_hafnia_less_silica_eV": -0.328, "slab_gap_eV": 2.516, "highest_filled_state_shares": {"Si": 0.0, "O": 0.95, "Hf": 0.05, "P": 0.0, "Nb": 0.0}, "lowest_empty_state_shares": {"Si": 0.01, "O": 0.32, "Hf": 0.0, "P": 0.01, "Nb": 0.65}, "threshold_shift_V": -1.456, "largest_force_left_eV_per_angstrom": 0.111, "dopants": {"Nb": {"effective_coordination_number": 5.15, "oxygen_bond_angstrom": 1.934, "share_of_its_oxygens_on_Si": 0.6, "share_of_its_oxygens_on_Hf": 0.0}, "P": {"effective_coordination_number": 3.93, "oxygen_bond_angstrom": 1.537, "share_of_its_oxygens_on_Si": 0.13, "share_of_its_oxygens_on_Hf": 0.65}}, "strongest_Bragg_peak_of_the_outermost": {"Hf": 1.0, "Si": 0.66}, "fewest_bonds_to_cut_to_part_the_films": 4, "Si_O_Si_bridges": 43, "oxygens_on_one_Si": 10, "O_O_bonds": 0}, "structure_from_the_learned_potentials": {"cell_angstrom": [10.5, 10.5, 30.0], "elements": "Si Si Si O O Si O Si O O O O O Si O Si O Si O O O Si O O Si O O O O O Si Si Si O Si Si O Si O O O O Si O Si O O O O O Si Si O O O Si Si O O O Si O O Si O O O O O O O O O O Hf O Hf Hf Hf O O Hf O O O O O O Hf Hf O Hf Hf O O Hf Hf O O Hf Hf Hf O O O Hf O Hf O Hf Hf O O O O O Hf O O Hf O O O O O O O O O O Hf O O O O O Hf O O Hf O O O Hf O O P P O P O Nb O O P O O O O P O O Nb O O O O O O O P O", "tags": "0111111110000101010111011111001000110011111001111100000000010000100101112111222211211221122121221212212121112212111211221111212112112221212222211111111111111111111111111111", "positions_angstrom": [[6.223, 4.49, 6.389], [6.478, 4.26, 9.479], [8.73, 2.57, 10.309], [1.024, 6.143, 13.823], [8.292, 7.542, 12.487], [2.106, 5.606, 9.839], [0.906, 5.128, 8.927], [9.264, 7.032, 11.295], [8.368, 6.936, 9.941], [4.187, 0.811, 5.739], [7.568, 8.087, 5.841], [6.368, 3.982, 7.917], [7.666, 4.291, 5.642], [4.359, 7.013, 13.576], [9.73, 7.758, 7.322], [4.928, 0.656, 13.515], [4.166, 2.169, 7.933], [7.252, 0.723, 11.977], [9.373, 4.705, 7.576], [8.49, 1.77, 11.708], [2.04, 0.995, 12.078], [3.184, 0.061, 11.367], [4.89, 8.663, 6.194], [7.581, 4.31, 17.382], [6.886, 8.348, 12.476], [6.049, 5.782, 9.854], [6.267, 8.126, 10.972], [6.922, 0.122, 10.527], [3.679, 10.112, 8.032], [10.27, 10.38, 7.049], [7.523, 0.23, 9.046], [9.988, 9.17, 8.063], [6.169, 7.696, 6.65], [6.127, 0.39, 8.214], [6.779, 7.234, 9.72], [0.661, 5.21, 12.551], [9.416, 6.224, 5.292], [9.2, 7.764, 5.787], [10.197, 3.153, 10.011], [1.809, 5.408, 11.433], [4.226, 10.091, 12.526], [0.088, 7.913, 10.91], [1.413, 8.358, 10.057], [8.571, 9.499, 8.74], [10.389, 3.931, 8.588], [4.212, 6.254, 12.167], [8.371, 1.612, 9.036], [7.9, 3.944, 10.14], [2.353, 7.154, 9.579], [7.369, 9.861, 12.849], [9.216, 4.729, 5.946], [3.746, 9.859, 6.412], [6.428, 7.874, 8.273], [5.076, 3.48, 5.784], [2.205, 9.547, 5.872], [0.645, 10.102, 5.716], [0.906, 2.618, 6.047], [0.977, 9.071, 8.683], [0.717, 1.18, 5.244], [3.491, 4.839, 9.644], [3.995, 2.358, 6.313], [5.842, 6.102, 6.351], [2.51, 2.918, 5.921], [4.596, 0.791, 8.695], [4.088, 0.8, 10.234], [0.59, 2.769, 7.667], [10.373, 3.712, 5.37], [2.372, 9.285, 10.912], [10.183, 8.895, 5.021], [5.739, 7.868, 13.539], [6.021, 1.511, 12.654], [0.637, 8.595, 14.38], [9.801, 4.631, 23.157], [4.847, 3.631, 15.733], [4.871, 1.623, 16.102], [4.446, 7.192, 19.401], [1.052, 0.496, 23.45], [6.301, 8.404, 24.547], [2.797, 3.158, 24.549], [6.301, 9.878, 23.158], [5.313, 10.258, 18.664], [9.482, 1.8, 20.547], [6.3, 1.906, 22.964], [1.468, 8.565, 21.167], [4.443, 6.012, 21.412], [4.549, 1.861, 24.922], [1.051, 1.866, 24.922], [4.65, 0.604, 21.262], [6.428, 0.148, 20.355], [9.801, 3.16, 24.549], [2.802, 9.881, 23.163], [10.149, 9.075, 20.964], [6.298, 3.156, 24.549], [2.972, 4.873, 17.927], [1.051, 7.114, 24.923], [9.804, 8.409, 24.551], [1.482, 3.678, 18.426], [2.801, 1.908, 22.964], [5.17, 4.105, 13.251], [4.551, 0.494, 23.449], [4.548, 5.743, 23.442], [8.196, 2.414, 17.676], [6.304, 7.154, 22.96], [10.116, 10.238, 19.221], [8.047, 1.861, 24.92], [0.137, 6.978, 17.807], [5.908, 6.256, 17.142], [2.716, 1.013, 20.781], [8.052, 7.111, 24.916], [1.05, 5.748, 23.446], [6.198, 6.859, 20.735], [1.047, 4.308, 24.976], [9.228, 3.669, 20.825], [8.55, 6.578, 17.21], [2.9, 10.093, 19.326], [4.549, 4.302, 24.97], [9.712, 5.524, 20.584], [7.633, 1.693, 19.54], [9.807, 1.91, 22.966], [2.802, 8.407, 24.549], [6.662, 8.726, 20.475], [10.142, 2.404, 18.721], [3.524, 0.741, 17.249], [8.359, 0.151, 21.33], [8.049, 4.304, 24.972], [1.142, 5.726, 21.242], [9.803, 9.881, 23.162], [8.0, 6.089, 21.438], [3.758, 8.759, 17.295], [6.3, 4.628, 23.157], [2.665, 7.007, 20.716], [0.543, 0.537, 16.936], [4.552, 7.109, 24.916], [2.8, 7.158, 22.962], [9.812, 7.16, 22.963], [2.414, 2.616, 19.805], [8.05, 5.743, 23.445], [9.836, 7.511, 19.721], [2.798, 4.63, 23.16], [8.051, 0.493, 23.449], [4.553, 9.551, 24.974], [8.049, 9.553, 24.975], [1.053, 9.556, 24.979], [3.82, 6.679, 17.652], [2.984, 7.749, 14.078], [1.942, 7.14, 18.767], [7.295, 5.806, 17.667], [0.431, 1.844, 16.04], [1.595, 6.924, 16.104], [4.352, 4.36, 14.51], [10.15, 8.812, 17.189], [2.038, 2.414, 13.308], [0.626, 3.645, 12.965], [3.76, 1.662, 14.11], [9.893, 10.201, 17.684], [5.5, 3.374, 10.423], [0.932, 1.461, 14.648], [4.459, 5.898, 14.824], [2.862, 4.051, 14.264], [3.887, 10.018, 18.137], [5.535, 0.183, 14.912], [3.121, 3.162, 11.827], [4.267, 4.453, 11.37], [1.461, 2.826, 16.605], [6.455, 1.838, 17.062], [7.201, 5.914, 19.206], [9.769, 5.598, 11.845], [0.778, 0.612, 21.294], [8.575, 0.299, 17.334], [0.037, 5.104, 18.678], [1.495, 7.44, 14.62], [9.535, 2.404, 16.017]]}, "structure_after_r2SCAN": {"cell_angstrom": [10.5, 10.5, 30.0], "elements": "Si Si Si O O Si O Si O O O O O Si O Si O Si O O O Si O O Si O O O O O Si Si Si O Si Si O Si O O O O Si O Si O O O O O Si Si O O O Si Si O O O Si O O Si O O O O O O O O O O Hf O Hf Hf Hf O O Hf O O O O O O Hf Hf O Hf Hf O O Hf Hf O O Hf Hf Hf O O O Hf O Hf O Hf Hf O O O O O Hf O O Hf O O O O O O O O O O Hf O O O O O Hf O O Hf O O O Hf O O P P O P O Nb O O P O O O O P O O Nb O O O O O O O P O", "tags": "0111111110000101010111011111001000110011111001111100000000010000100101112111222211211221122121221212212121112212111211221111212112112221212222211111111111111111111111111111", "positions_angstrom": [[6.223, 4.49, 6.389], [6.506, 4.266, 9.479], [8.76, 2.563, 10.284], [1.233, 6.158, 13.887], [8.384, 7.473, 12.511], [2.151, 5.603, 9.852], [0.93, 5.112, 8.958], [9.363, 6.989, 11.321], [8.453, 6.905, 9.96], [4.187, 0.811, 5.739], [7.568, 8.087, 5.841], [6.368, 3.982, 7.917], [7.666, 4.291, 5.642], [4.548, 6.988, 13.681], [9.73, 7.758, 7.322], [5.073, 0.604, 13.569], [4.166, 2.169, 7.933], [7.352, 0.708, 11.972], [9.373, 4.705, 7.576], [8.573, 1.759, 11.68], [2.19, 1.025, 12.219], [3.266, 0.077, 11.425], [4.89, 8.663, 6.194], [8.109, 4.246, 17.754], [7.019, 8.337, 12.485], [6.113, 5.796, 9.854], [6.386, 8.134, 10.978], [6.947, 0.147, 10.524], [3.679, 10.112, 8.032], [10.27, 10.38, 7.049], [7.526, 0.242, 9.038], [9.988, 9.17, 8.063], [6.169, 7.696, 6.65], [6.127, 0.39, 8.214], [6.863, 7.237, 9.718], [0.826, 5.215, 12.639], [9.416, 6.224, 5.292], [9.2, 7.764, 5.787], [10.228, 3.133, 9.999], [1.924, 5.396, 11.459], [4.336, 10.076, 12.552], [0.142, 7.933, 10.942], [1.45, 8.39, 10.07], [8.571, 9.499, 8.74], [10.389, 3.931, 8.588], [4.311, 6.261, 12.264], [8.381, 1.617, 9.005], [7.945, 3.946, 10.104], [2.367, 7.164, 9.605], [7.56, 9.838, 12.801], [9.216, 4.729, 5.946], [3.746, 9.859, 6.412], [6.428, 7.874, 8.273], [5.076, 3.48, 5.784], [2.205, 9.547, 5.872], [0.645, 10.102, 5.716], [0.906, 2.618, 6.047], [0.977, 9.071, 8.683], [0.717, 1.18, 5.244], [3.548, 4.857, 9.648], [3.995, 2.358, 6.313], [5.842, 6.102, 6.351], [2.51, 2.918, 5.921], [4.596, 0.791, 8.695], [4.125, 0.802, 10.246], [0.59, 2.769, 7.667], [10.373, 3.712, 5.37], [2.392, 9.355, 10.911], [10.183, 8.895, 5.021], [5.886, 7.896, 13.565], [6.141, 1.473, 12.691], [0.87, 8.576, 14.576], [10.488, 4.57, 23.5], [5.314, 3.58, 15.698], [5.442, 1.601, 16.166], [5.079, 7.186, 19.773], [1.74, 0.435, 23.793], [6.988, 8.343, 24.89], [3.484, 3.096, 24.893], [6.988, 9.817, 23.501], [5.988, 10.291, 19.02], [10.141, 1.762, 20.841], [6.988, 1.844, 23.308], [2.135, 8.532, 21.496], [5.111, 5.952, 21.754], [5.236, 1.8, 25.266], [1.738, 1.805, 25.266], [5.295, 0.554, 21.616], [7.074, 0.105, 20.746], [10.488, 3.098, 24.893], [3.49, 9.82, 23.507], [10.815, 9.046, 21.29], [6.985, 3.095, 24.892], [3.564, 4.889, 18.209], [1.738, 7.053, 25.266], [10.491, 8.347, 24.894], [2.106, 3.659, 18.735], [3.488, 1.847, 23.307], [5.382, 4.098, 13.204], [5.238, 0.433, 23.792], [5.236, 5.681, 23.786], [8.705, 2.335, 17.989], [6.991, 7.093, 23.304], [10.776, 10.224, 19.546], [8.734, 1.8, 25.264], [0.739, 6.934, 18.113], [6.501, 6.216, 17.437], [3.372, 1.049, 21.131], [8.739, 7.05, 25.259], [1.737, 5.686, 23.79], [6.866, 6.805, 21.113], [1.734, 4.247, 25.319], [9.919, 3.627, 21.153], [9.139, 6.497, 17.561], [3.554, 10.2, 19.608], [5.237, 4.241, 25.314], [10.407, 5.488, 20.949], [8.23, 1.666, 19.868], [10.494, 1.849, 23.309], [3.489, 8.345, 24.892], [7.277, 8.684, 20.843], [10.746, 2.378, 19.02], [4.267, 0.769, 17.514], [9.04, 0.097, 21.655], [8.736, 4.242, 25.315], [1.84, 5.672, 21.591], [10.49, 9.82, 23.506], [8.672, 6.024, 21.77], [4.432, 8.782, 17.652], [6.987, 4.567, 23.5], [3.323, 6.967, 21.066], [1.104, 0.517, 17.219], [5.24, 7.048, 25.259], [3.487, 7.096, 23.306], [10.499, 7.099, 23.307], [3.043, 2.644, 20.144], [8.737, 5.682, 23.788], [10.465, 7.478, 20.078], [3.485, 4.569, 23.504], [8.738, 0.431, 23.793], [5.24, 9.49, 25.317], [8.737, 9.492, 25.318], [1.74, 9.495, 25.323], [4.483, 6.7, 18.035], [3.203, 7.69, 14.273], [2.573, 7.134, 19.058], [7.871, 5.753, 18.008], [0.96, 1.853, 16.381], [1.79, 6.818, 16.232], [4.687, 4.324, 14.539], [10.757, 8.781, 17.536], [2.271, 2.428, 13.478], [0.847, 3.667, 13.119], [3.986, 1.638, 14.209], [10.498, 10.17, 18.021], [5.544, 3.382, 10.422], [1.339, 1.509, 14.939], [4.829, 5.854, 14.876], [3.172, 4.027, 14.422], [4.576, 10.07, 18.458], [5.791, 0.107, 14.912], [3.264, 3.199, 11.937], [4.346, 4.499, 11.393], [2.044, 2.791, 16.91], [7.072, 1.767, 17.06], [7.744, 5.885, 19.534], [9.931, 5.59, 11.91], [1.456, 0.594, 21.619], [9.158, 0.239, 17.703], [0.688, 5.083, 19.039], [1.698, 7.396, 14.784], [10.073, 2.432, 16.398]]}, "notes_on_the_results": {"note": "This is one small cell. Its step scatters from cell to cell by 0.6 to 1.2 V, depending on the layer, so only the mean of many is a prediction. A state's shares are as the DFT code divides it among the atoms, and another division would give other shares. In 30 of the 114 cells in the mean, cutting 3 bonds or fewer would part the two films. The other 84 have a mean shift of −0.62 ± 0.10 V."}, "run_times": ["melt and quench of 2 cells with the learned potential PET-MAD, 64 runs (172 atoms): 2,128 to 6,033 s each on 4 vCPUs (AMD EPYC, Intel Xeon).", "r²SCAN relaxation, 127 runs (172 atoms): 105 to 955 s each on 16 vCPUs (AMD EPYC, Intel Xeon).", "HSE06 single point, 3 runs (172 atoms): 422 to 523 s each on 16 vCPUs (AMD EPYC, Intel Xeon)."]}